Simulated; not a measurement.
{"formula": "BaMn2Si2O7", "space_group": "C2/c", "property": "effective masses", "method": {"name": "r²SCAN+U without spin–orbit coupling or phonons, as the bare bands' conductivity masses, averaged over each edge's carriers at 300 K", "program": "The DFT code and BoltzTraP2 26.3.1"}, "notes": ["A carrier's mass is the harmonic mean over directions.", "The distance to the next band is the least at one k-point, among the states within 0.1 eV of the edge.", "A density-of-states mass is that of one band with both spins which would hold as many carriers.", "The moments are held in their order, which a real crystal may have lost at 300 K. Another order, even of nearly the same energy, can halve or double a heavy mass.", "Values are capped at 50 mₑ. A heavier mass is only rough, and the interpolation's noise can make it far too light.", "These masses can depend strongly on the U, and with the same U two codes differed by a quarter in one of our tests. Real carriers in such a crystal may hop as small polarons, which are left out.", "Coordinates of k are in the reciprocal axes of the conventional cell.", "The remaining notes are on the crystal's structure and ground state.", "In our tests on oxides of divalent Mn or Ni, the gap in r²SCAN with a U was mostly too narrow, by up to 1.8 eV.", "r²SCAN+U can choose the wrong magnetic order, or give one to a crystal that really has none."], "caution": "Some of these results are doubtful; see the notes after them.", "structure": {"cell": {"a": 7.306, "b": 12.991, "c": 14.007, "beta": 90.17}, "sites": [["Ba", "8f", 0.1972, 0.0168, 0.1212], ["Mn", "4e", 0, 0.2295, 0.25], ["Mn", "4e", 0, 0.7697, 0.25], ["Mn", "8f", 0.0328, 0.2334, 0.5094], ["Si", "8f", 0.1732, 0.3986, 0.6199], ["Si", "8f", 0.214, 0.3781, 0.1349], ["O", "8f", 0.0085, 0.3263, 0.8655], ["O", "8f", 0.0853, 0.2778, 0.1149], ["O", "8f", 0.087, 0.4831, 0.1207], ["O", "8f", 0.117, 0.1091, 0.9386], ["O", "8f", 0.1731, 0.1115, 0.2982], ["O", "8f", 0.2226, 0.1334, 0.7541], ["O", "8f", 0.2477, 0.3663, 0.5149]], "relaxed_in": "r²SCAN+U (U = 1.7 eV on Mn)", "starting_structure": "a calculated one from the Materials Project"}, "values": {"electron_mass_mₑ": 0.45, "electron_masses_by_direction_mₑ": {"along b": 0.44, "at 21° from a": 0.45, "at 7° from [101]": 0.46}, "electron_density_of_states_mass_mₑ": 0.32, "effective_density_of_conduction_states_at_300_K_per_cm3": 4.6e+18, "conduction_bottom_at": "Γ", "distance_to_the_next_conduction_band_of_its_spin_eV": 0.73, "distance_to_the_conduction_bottom_of_the_other_spin_eV": 0.04, "hole_mass_mₑ": 26, "hole_masses_by_direction_mₑ": {"at 2° from [10−1]": 16, "along b": 32, "at 29° from the normal to the bc plane": "over 50"}, "hole_density_of_states_mass_mₑ": 7.1, "effective_density_of_valence_states_at_300_K_per_cm3": 4.7e+20, "valence_top_at": "zone-boundary point k = (0, 1, 0)", "distance_to_the_next_valence_band_of_its_spin_eV": 0.0, "distance_to_the_valence_top_of_the_other_spin_eV": 0.35}, "ground_state": {"method": "r²SCAN+U", "program": "dft", "energy_above_hull_meV_per_atom": 0, "magnetic_order": "ferrimagnetic"}, "notes_on_the_results": {"notes": ["Holes, whose edge lies at the zone-boundary point k = (0, 1, 0): 15.5 mₑ at 2° from [10−1], 31.7 along b and 51 at 29° from the normal to the bc plane, with a harmonic mean of 26.0. Their density-of-states mass, that of one band with both spins which would hold as many carriers as all their valleys do, is 7.08 mₑ. At the edge's own wavevector, the next band of its spin lies 0.07 eV lower. Among the states within 0.1 eV of the edge, that vertical distance falls to zero. The other spin's edge lies about 0.35 eV lower.", "A check of the slopes at some points suggests that the interpolation makes the holes about 12% too heavy."], "on_the_method": {"known_error": "We have no test on magnets or on bands as narrow as its holes', whose masses depend strongly on the functional and the U, and whose real carriers often hop as small polarons."}}, "run_times": {"this_property": ["r²SCAN+U single point with band energies, 8 runs (48 atoms, 60 k-points, spin-polarised): from 66 s (bands at 34 k-points) to 3.7 min (bands at 160 k-points) on 16 vCPUs (AMD EPYC), summing to 22 min.", "BoltzTraP2, band interpolation and Boltzmann transport (48 atoms, 11 bands, 341 irreducible k-points): 15 s on 4 vCPUs (AMD EPYC).", "Together these used 5.9 vCPU-hours."]}}